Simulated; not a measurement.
{"formula": "Nb2Rh2SnGe", "space_group": "Pm", "property": "orbital make-up of the electronic states", "method": {"name": "r²SCAN, with Löwdin's projections of the states", "program": "our DFT code", "known_error": "In our tests on 61 crystals, our DFT code and VASP agreed within 0.05 eV on a centre and 1 point on a share nine times in ten, but another choice of orbitals often changes a share by 10 to 60% of itself, and typically moves a centre by 0.1 eV, or by 0.3 for an early metal's d and 0.7 for a metal's p."}, "notes": ["Our DFT code projects the states on free atoms' orbitals, made orthogonal by Löwdin's method, and our own script averages over energy, so counts and shares are approximate.", "A shell's centre is the mean energy of the middle 80% of its filled states, over all its element's atoms, and its marks are the means around their 10% and 90% points. Its count includes its share of the bonds, so a formally empty shell has one too.", "Energies are from the valence-band top, and states are counted down to −12 eV, or −17 for Nb 4d, Sn 5s, Sn 5p, Ge 4s and Ge 4p. A shell may have gaps between its marks, so its centre is a mean and needn't be a level. Weight in a distant band can pull a mark far out, and the centre too.", "The shares of the highest filled and the lowest empty state are means over any states that are degenerate with them. Those within 0.3 eV can differ, since a flatter band nearby can outweigh that state.", "The rest of the states lies in shells that aren't named, such as most elements' outer s, or in no orbital, as between the atoms. Most metals' empty p shells aren't projected on, so their neighbours' counts and shares take in part of that weight.", "These states are calculated without spin–orbit coupling, which would split Sn 5p.", "The remaining notes are on the crystal's structure and ground state.", "In an intermetallic compound, boride, carbide or silicide of a transition metal, the gap in r²SCAN can be too wide as well as too narrow."], "structure": {"cell": {"a": 10.487, "b": 4.278, "c": 10.502, "beta": 109.49}, "sites": [["Nb", "1a", 0, 0, 0], ["Nb", "1a", 0.2432, 0, 0.7519], ["Nb", "1a", 0.4943, 0, 0.4885], ["Nb", "1a", 0.7486, 0, 0.2468], ["Nb", "1b", 0.1209, 0.5, 0.3646], ["Nb", "1b", 0.3688, 0.5, 0.1229], ["Nb", "1b", 0.6264, 0.5, 0.8764], ["Nb", "1b", 0.8697, 0.5, 0.6215], ["Rh", "1a", 0.2423, 0, 0.999], ["Rh", "1a", 0.4972, 0, 0.7476], ["Rh", "1a", 0.74, 0, 0.4902], ["Rh", "1a", 0.9987, 0, 0.2421], ["Rh", "1b", 0.1196, 0.5, 0.6289], ["Rh", "1b", 0.3695, 0.5, 0.3636], ["Rh", "1b", 0.6285, 0.5, 0.1282], ["Rh", "1b", 0.878, 0.5, 0.8782], ["Sn", "1a", 0.4966, 0, 0.9989], ["Sn", "1a", 0.7474, 0, 0.7463], ["Sn", "1a", 0.9969, 0, 0.4955], ["Sn", "1b", 0.3699, 0.5, 0.6198], ["Ge", "1a", 0.2464, 0, 0.2459], ["Ge", "1b", 0.1213, 0.5, 0.8742], ["Ge", "1b", 0.6211, 0.5, 0.37], ["Ge", "1b", 0.8731, 0.5, 0.1223]], "relaxed_in": "r²SCAN", "starting_structure": "a calculated one from the Open Quantum Materials Database"}, "values": {"filled_shells": {"Nb 4d": {"electrons_per_atom": 4.1, "centre_eV": -2.03, "lower_mark_eV": -5.0, "upper_mark_eV": -0.4}, "Rh 4d": {"electrons_per_atom": 8.2, "centre_eV": -3.01, "lower_mark_eV": -4.4, "upper_mark_eV": -1.5}, "Sn 5s": {"electrons_per_atom": 1.3, "centre_eV": -7.71, "lower_mark_eV": -8.5, "upper_mark_eV": -3.3}, "Sn 5p": {"electrons_per_atom": 2.9, "centre_eV": -2.61, "lower_mark_eV": -4.7, "upper_mark_eV": -0.4}, "Ge 4s": {"electrons_per_atom": 1.4, "centre_eV": -8.66, "lower_mark_eV": -9.4, "upper_mark_eV": -4.4}, "Ge 4p": {"electrons_per_atom": 3.0, "centre_eV": -2.69, "lower_mark_eV": -4.7, "upper_mark_eV": -0.5}}, "shares_within_0.3_eV_of_the_valence_band_top_percent": {"Nb 4d": 38, "Rh 4d": 25, "Sn 5p": 19, "Ge 4p": 14, "the rest": 5}, "shares_within_0.3_eV_of_the_conduction_band_bottom_percent": {"Nb 4d": 90, "Ge 4p": 3, "Sn 5p": 3, "Rh 4d": 2, "the rest": 2}, "shares_of_the_highest_filled_state_percent": {"Sn 5p": 40, "Ge 4p": 25, "Rh 4d": 24, "Nb 4d": 5, "the rest": 5}, "shares_of_the_lowest_empty_state_percent": {"Nb 4d": 98, "the rest": 1}}, "ground_state": {"method": "r²SCAN", "program": "our DFT code", "energy_above_hull_meV_per_atom": 20, "magnetic_order": "none"}, "run_times": {"this_property": ["Our DFT code, r²SCAN single point with density of states (24 atoms, 63 k-points, 468-point k-mesh for the density of states): 8.9 min on 16 vCPUs (Intel Xeon)."]}}